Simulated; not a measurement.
{"formula": "TlSb5S8", "space_group": "Pc", "property": "refractive index and optical absorption", "method": {"name": "r²SCAN+rVV10 by independent particles, moved to HSE06's gap, without excitons, local fields, phonons or spin–orbit coupling", "program": "dft", "known_error": "In our tests on 54 crystals with direct gaps over 1.2 eV, it missed the refractive index measured below the gap by 3% on average, while Abbe numbers were about a quarter too high, and absorption near the edge was often only half the measured."}, "notes": ["If p, d or f levels of Tl and Sb form a band edge, spin–orbit coupling mixes them, which can brighten a weak or forbidden transition, though not one that parity forbids.", "The onsets share the error of HSE06's gap. In our tests on 150 semiconductors to which it gave 1 to 4 eV, HSE06 missed the measured gap by 0.3 eV on average, and was up to about 1 eV too narrow in ionic ones.", "Coordinates of k are in the reciprocal axes of the conventional cell.", "The remaining notes are on the crystal's structure and ground state.", "The gap in r²SCAN+rVV10 is typically 20 to 30% too narrow, by our tests."], "caution": "Some of these results are doubtful; see the notes after them.", "structure": {"cell": {"a": 8.149, "b": 19.4, "c": 12.056, "beta": 131.02}, "sites": [["Tl", "2a", 0, 0.0531, 0], ["Tl", "2a", 0.0728, 0.4443, 0.2708], ["Sb", "2a", 0.0457, 0.1288, 0.7315], ["Sb", "2a", 0.2502, 0.2629, 0.2508], ["Sb", "2a", 0.2727, 0.2273, 0.5576], ["Sb", "2a", 0.4415, 0.3708, 0.0555], ["Sb", "2a", 0.478, 0.0445, 0.4639], ["Sb", "2a", 0.4976, 0.4563, 0.7179], ["Sb", "2a", 0.6686, 0.1509, 0.2942], ["Sb", "2a", 0.6708, 0.2135, 0.998], ["Sb", "2a", 0.867, 0.2878, 0.8101], ["Sb", "2a", 0.9052, 0.3518, 0.5303], ["S", "2a", 0.0287, 0.1596, 0.211], ["S", "2a", 0.0552, 0.4016, 0.8526], ["S", "2a", 0.0706, 0.1104, 0.5408], ["S", "2a", 0.0919, 0.4608, 0.5533], ["S", "2a", 0.2408, 0.2778, 0.7293], ["S", "2a", 0.2922, 0.2262, 0.079], ["S", "2a", 0.4089, 0.0833, 0.9522], ["S", "2a", 0.4684, 0.4032, 0.2624], ["S", "2a", 0.5088, 0.0347, 0.2765], ["S", "2a", 0.5067, 0.3422, 0.6004], ["S", "2a", 0.547, 0.4936, 0.0523], ["S", "2a", 0.6188, 0.1968, 0.461], ["S", "2a", 0.6456, 0.1659, 0.8009], ["S", "2a", 0.8491, 0.323, 1.0017], ["S", "2a", 0.8614, 0.0151, 0.6803], ["S", "2a", 0.9048, 0.2928, 0.3499]], "relaxed_in": "r²SCAN+rVV10", "starting_structure": "a measured one from the Crystallography Open Database"}, "values": {"refractive_index_at_long_wavelengths": 3.11, "electronic_permittivity": 9.7, "refractive_index_at_589_nm": 3.73, "refractive_index_at_589_nm_by_polarisation": {"at 18° from c": 3.3, "along b": 3.85, "at 59° from a": 3.99}, "birefringence_at_long_wavelengths": 0.39, "birefringence_at_589_nm": 0.685, "abbe_number": null, "onset_of_direct_absorption_at_1_per_μm_eV": 2.2, "onset_above_band_gap_eV": 0.05, "onset_of_direct_absorption_at_10_per_μm_eV": 2.43, "direct_absorption_at_589_nm_per_μm": 0, "efficiency_of_an_ideal_solar_cell_0.5_μm_thick_by_direct_absorption_percent": 18.0}, "ground_state": {"method": "r²SCAN+rVV10", "program": "dft", "energy_above_hull_meV_per_atom": 0, "magnetic_order": "none"}, "notes_on_the_results": {"notes": ["Every transition is moved up by 0.41 eV, which makes the least direct gap 2.19 eV, as in HSE06. The band gap in HSE06 is 2.15 eV, and without phonons nothing is absorbed between the two.", "The transition across r²SCAN+rVV10's least direct gap, at a point near k = (0.18, 0.04, 0.14), is weak: its Kane energy 2|p|²/m is 0.23 eV, as a mean over polarisations. The first transition at that point whose mean Kane energy is 1 eV or more lies 0.41 eV higher.", "The polarisations' onsets lie close together: their spread, from where one reaches 1 per μm to where all do, is 0.04 eV.", "Up to 9 eV, the mean ε₂, smoothed by 0.1 eV, has a peak of 15 at 4.1 eV.", "The mean index rises by 0.5966 from 656 to 486 nm, for an Abbe number of 4.6, which doesn't count, since the crystal absorbs at or near those wavelengths.", "Sunlight (AM1.5G) offers 11.5 mA/cm² above the band gap of 2.15 eV, of which a film 500 nm thick on a mirror, with no reflection at its front, absorbs 10.6. With only the radiative loss of a perfect absorber with that gap, a film's efficiency would be 18.0%.", "Spin–orbit coupling, which is left out, narrows the least direct gap by 0.09 eV, and may move the onsets by as much. The absorption at 589 nm could then be much stronger."]}, "run_times": {"this_property": ["HSE06 single point with band energies (56 atoms, 4 k-points, bands at 9 k-points): 6.1 min on 32 vCPUs (Intel Xeon).", "r²SCAN+rVV10 single point with independent-particle optics (56 atoms, 12 k-points, 530 bands, k·p interpolation between the k-points): 2.4 min on 16 vCPUs (Intel Xeon).", "r²SCAN+rVV10 single point with independent-particle optics (56 atoms, 12 k-points, 1 k-point for the optics, 97 empty bands): 3.4 min on 16 vCPUs (Intel Xeon).", "Together these used 4.8 vCPU-hours."]}}